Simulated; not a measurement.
{"formula": "Mg2CuIn", "space_group": "Amm2", "property": "orbital make-up of the electronic states", "method": {"name": "r²SCAN, with Löwdin's projections of the states", "program": "our DFT code", "known_error": "In our tests on 61 crystals, our DFT code and VASP agreed within 0.05 eV on a centre and 1 point on a share nine times in ten, but another choice of orbitals often changes a share by 10 to 60% of itself, and typically moves a centre by 0.1 eV, or by 0.3 for an early metal's d and 0.7 for a metal's p."}, "notes": ["Our DFT code projects the states on free atoms' orbitals, made orthogonal by Löwdin's method, and our own script averages over energy, so counts and shares are approximate.", "A shell's centre is the mean energy of the middle 80% of its filled states, over all its element's atoms, and its marks are the means around their 10% and 90% points. Its count includes its share of the bonds, so a formally empty shell has one too.", "Energies are from the Fermi level, and states are counted down to −12 eV, or −17 for In 5s and In 5p. A shell may have gaps between its marks, so its centre is a mean and needn't be a level. Weight in a distant band can pull a mark far out, and the centre too.", "Densities of states are of both spins, and are converged to about 5%, except beside narrow peaks and in dips. Those at the Fermi level are averaged over about 0.1 eV, so beside a steep edge they take in its tail.", "These states are calculated without spin–orbit coupling, which would split In 5p."], "caution": "Some of these results are doubtful; see the notes after them.", "structure": {"cell": {"a": 4.425, "b": 3.225, "c": 10.819}, "sites": [["Mg", "2a", 0, 0, 0], ["Mg", "2b", 0.5, 0, 0.3372], ["Cu", "2a", 0, 0, 0.7472], ["In", "2b", 0.5, 0, 0.6099]], "relaxed_in": "r²SCAN", "starting_structure": "a calculated one from the Alexandria database"}, "values": {"filled_shells": {"Cu 3d": {"electrons_per_atom": 9.8, "centre_eV": -3.08, "lower_mark_eV": -3.6, "upper_mark_eV": -2.5}, "In 5s": {"electrons_per_atom": 1.5, "centre_eV": -5.93, "lower_mark_eV": -8.5, "upper_mark_eV": -1.8}, "In 5p": {"electrons_per_atom": 3.3, "centre_eV": -2.97, "lower_mark_eV": -6.2, "upper_mark_eV": -0.6}}, "states_at_the_fermi_level_per_eV_per_atom": 0.3, "mean_states_per_eV_per_atom_in_ranges_from_the_fermi_level": {"−1.5 to 0 eV": 0.33, "−0.3 to 0 eV": 0.29, "0 to 0.3 eV": 0.32, "0 to 1.5 eV": 0.31}, "shares_at_the_fermi_level_percent": {"In 5p": 38, "In 5s": 5, "Cu 3d": 5, "the rest": 52}, "states_at_the_fermi_level_per_eV_per_atom_of_its_element": {"Cu 3d": 0.055, "In 5s": 0.064, "In 5p": 0.45}}, "ground_state": {"method": "r²SCAN", "program": "our DFT code", "energy_above_hull_meV_per_atom": 79, "magnetic_order": "none"}, "notes_on_the_results": {"notes": ["Within 1.5 eV of the Fermi level the density of states, per eV and atom and averaged over about 0.1 eV, is highest (0.41) at the lower end of that range. Within 1.5 eV of the Fermi level it is lowest (0.28) at +0.60 eV.", "The rest of the states lies in shells that aren't named, such as most elements' outer s, or in no orbital, as between the atoms. At the Fermi level it is so large that the named shells are a poor description. Most metals' empty p shells aren't projected on, so their neighbours' counts and shares take in part of that weight."]}, "run_times": {"this_property": ["Our DFT code, r²SCAN single point with density of states (4 atoms, 1,152 k-points, 6,615-point k-mesh for the density of states): 32 s on 16 vCPUs (Intel Xeon)."]}}